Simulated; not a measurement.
{"formula": "Cu2ZnGeS4", "space_group": "I-4", "property": "formation and cohesive energy", "units": {"formation energy": "eV per atom", "cohesive energy": "eV per atom"}, "notes": ["These energies are for 0 K, without zero-point motion, and without spin–orbit coupling unless their method names it.", "The starting structure is a calculated one from the Materials Cloud three-dimensional crystals database, as copied in the data set Massive Atomic Diversity, with 8 atoms in the primitive cell.", "A method without structure_from relaxed the crystal itself. Its time sums all of its runs on this crystal, with any search of magnetic orders. A method with structure_from starts from that ground state, whose runs its time leaves out, and so does one with relaxed_again_from, which then relaxes the crystal by its own method. Runs on elements and free atoms, which many crystals share, are mostly left out too. Machines differ, so like runs' times can differ severalfold. K-points are counted before symmetry."], "calculated": {"the local density approximation": [{"method": "LDA", "program": "our DFT code", "notes": ["Its PAW files were made for PBE, and in tests two programs' LDA formation energies typically differed by 0.01 eV per atom, and by 0.02 in oxides."], "values": {"formation energy": -0.514}, "vCPU_hours": 0.074, "longest_run": "Our DFT code, LDA single point with band energies (8 atoms, 144 k-points, bands at 126 k-points): 19 s on 4 vCPUs (AMD EPYC)"}], "GGAs": [{"method": "BLYP", "program": "our DFT code", "values": {"formation energy": -0.486}, "vCPU_hours": 0.086, "longest_run": "Our DFT code, BLYP single point with band energies (8 atoms, 128 k-points, bands at 126 k-points): 16 s on 4 vCPUs (AMD EPYC)"}, {"method": "PBE", "program": "VASP 6.6.1", "values": {"formation energy": -0.457}}, {"method": "PBE", "program": "our DFT code", "values": {"formation energy": -0.461}, "vCPU_hours": 0.056, "longest_run": "Our DFT code, PBE single point (8 atoms, 256 k-points): 12 s on 4 vCPUs (AMD EPYC)"}, {"method": "PBEsol", "program": "our DFT code", "values": {"formation energy": -0.487}, "vCPU_hours": 0.08, "longest_run": "Our DFT code, PBEsol relaxation (8 atoms, 128 k-points, 5 steps): 26 s on 4 vCPUs (Intel Xeon)"}, {"method": "PBEsol", "program": "VASP 6.6.1", "values": {"formation energy": -0.484}}, {"method": "revPBE", "program": "our DFT code", "values": {"formation energy": -0.411}, "vCPU_hours": 0.092, "longest_run": "Our DFT code, revPBE single point (8 atoms, 256 k-points): 25 s on 4 vCPUs (Intel Xeon)"}, {"method": "RPBE", "program": "our DFT code", "values": {"formation energy": -0.407}, "vCPU_hours": 0.083, "longest_run": "Our DFT code, RPBE single point (8 atoms, 256 k-points): 18 s on 4 vCPUs (AMD EPYC)"}], "GGAs with dispersion forces": [{"method": "BEEF-vdW", "program": "VASP 6.6.1", "values": {"formation energy": -0.464}}, {"method": "optB86b-vdW", "program": "VASP 6.6.1", "values": {"formation energy": -0.491}}, {"method": "optB88-vdW", "program": "VASP 6.6.1", "values": {"formation energy": -0.516}}, {"method": "PBE+D3", "program": "our DFT code", "values": {"formation energy": -0.465}, "vCPU_hours": 0.089, "longest_run": "Our DFT code, PBE+D3 single point with band energies (8 atoms, 144 k-points, bands at 126 k-points): 25 s on 4 vCPUs (AMD EPYC)"}, {"method": "rev-vdW-DF2", "program": "VASP 6.6.1", "values": {"formation energy": -0.498}}, {"method": "revPBE+D3", "program": "our DFT code", "values": {"formation energy": -0.44}, "vCPU_hours": 0.077, "longest_run": "Our DFT code, revPBE+D3 single point with band energies (8 atoms, 144 k-points, bands at 126 k-points): 20 s on 4 vCPUs (AMD EPYC)"}, {"method": "rVV10", "program": "VASP 6.6.1", "values": {"formation energy": -0.492}}, {"method": "vdW-DF-cx", "program": "VASP 6.6.1", "values": {"formation energy": -0.482}}, {"method": "vdW-DF2", "program": "VASP 6.6.1", "values": {"formation energy": -0.531}}, {"method": "vdW-DF3-opt2", "program": "VASP 6.6.1", "values": {"formation energy": -0.501}}], "meta-GGAs": [{"method": "LAK", "program": "VASP 6.6.1", "values": {"formation energy": -0.626}}, {"method": "MS2", "program": "VASP 6.6.1", "values": {"formation energy": -0.424}}, {"method": "OFR2", "program": "VASP 6.6.1", "notes": ["In our tests this functional took one or more elements, which it isn't run on, to energies that seem too low by over 0.1 eV per atom. A compound could do the same."], "values": {"formation energy": -0.501}}, {"method": "revTPSS", "program": "VASP 6.6.1", "notes": ["In our tests this functional took one or more elements, which it isn't run on, to energies that seem too low by over 0.1 eV per atom. A compound could do the same."], "values": {"formation energy": -0.355}}, {"method": "r²SCAN", "program": "our DFT code", "values": {"formation energy": -0.566, "cohesive energy": 3.69}, "vCPU_hours": 0.048, "longest_run": "Our DFT code, r²SCAN single point (8 atoms, 75 k-points, spin-polarised): 17 s on 4 vCPUs (AMD EPYC)"}, {"method": "r²SCAN", "program": "VASP 6.6.1", "values": {"formation energy": -0.569, "cohesive energy": 3.67}}, {"method": "r²SCAN", "program": "ABINIT 10.8.3", "values": {"formation energy": -0.564}}, {"method": "r²SCAN+D3", "program": "our DFT code", "values": {"formation energy": -0.559}, "vCPU_hours": 0.076, "longest_run": "Our DFT code, r²SCAN+D3 single point (8 atoms, 75 k-points, spin-polarised): 22 s on 4 vCPUs (Intel Xeon)"}, {"method": "r²SCAN+D4", "program": "our DFT code", "values": {"formation energy": -0.571}, "vCPU_hours": 0.047, "longest_run": "Our DFT code, r²SCAN+D4 single point with band energies (8 atoms, 75 k-points, bands at 80 k-points): 12 s on 4 vCPUs (AMD EPYC)"}, {"method": "r²SCAN+rVV10", "program": "our DFT code", "values": {"formation energy": -0.566, "cohesive energy": 3.86}, "vCPU_hours": 0.058, "longest_run": "Our DFT code, r²SCAN+rVV10 single point with band energies (8 atoms, 75 k-points, bands at 80 k-points): 16 s on 4 vCPUs (Intel Xeon 6975P-C)"}, {"method": "r²SCAN-L", "program": "VASP 6.6.1", "notes": ["In our tests this functional took one or more elements, which it isn't run on, to energies that seem too low by over 0.1 eV per atom. A compound could do the same."], "values": {"formation energy": -0.528}}, {"method": "SCAN", "program": "VASP 6.6.1", "values": {"formation energy": -0.547}}], "hybrid functionals": [{"method": "B3LYP", "program": "our DFT code", "values": {"formation energy": -0.602}, "vCPU_hours": 0.47, "longest_run": "Our DFT code, B3LYP relaxation (8 atoms, 32 k-points, 6 steps): 33 s on 16 vCPUs (AMD EPYC)"}, {"method": "HSE06", "program": "our DFT code", "values": {"formation energy": -0.588}, "vCPU_hours": 0.22, "longest_run": "Our DFT code, HSE06 single point with band energies (8 atoms, 5×5×5 k-mesh, bands at 1 k-point): 19 s on 16 vCPUs (AMD EPYC)"}, {"method": "HSE06+D3", "program": "our DFT code", "values": {"formation energy": -0.576}, "vCPU_hours": 0.3, "longest_run": "Our DFT code, HSE06 single point with band energies (8 atoms, 5×5×5 k-mesh, bands at 1 k-point): 31 s on 16 vCPUs (AMD EPYC)"}, {"method": "HSEsol", "program": "our DFT code", "values": {"formation energy": -0.608}, "vCPU_hours": 0.56, "longest_run": "Our DFT code, HSEsol relaxation (8 atoms, 32 k-points, 4 steps): 70 s on 16 vCPUs (AMD EPYC)"}, {"method": "PBE0", "program": "our DFT code", "values": {"formation energy": -0.596}, "vCPU_hours": 0.36, "longest_run": "Our DFT code, r²SCAN single point with band energies (8 atoms, 75 k-points, bands at 80 k-points): 33 s on 4 vCPUs (Intel Xeon)"}, {"method": "r²SCAN0", "program": "our DFT code", "values": {"formation energy": -0.67}, "vCPU_hours": 0.5, "longest_run": "Our DFT code, r²SCAN0 single point with band energies (8 atoms, 5×5×5 k-mesh, bands at 1 k-point): 63 s on 16 vCPUs (Intel Xeon)"}, {"method": "r²SCANh", "program": "our DFT code", "values": {"formation energy": -0.608}, "vCPU_hours": 0.22, "longest_run": "Our DFT code, r²SCANh single point with band energies (8 atoms, 5×5×5 k-mesh, bands at 1 k-point): 20 s on 16 vCPUs (AMD EPYC)"}]}, "without_a_value": [{"methods": ["AM05 in VASP"], "why": "It ran, and gave no value of this that we count. Its report says: Elemental S couldn't be calculated in AM05, so there is no formation energy."}]}